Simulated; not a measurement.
{"material": "YPtSi", "space_group": "Pnma (62)", "method": "Plane-wave PAW DFT in our DFT code, on a perfect, fully ordered crystal, which may really be disordered, or stable only at another pressure or temperature. The main method, r²SCAN, relaxed it at 0 K within its space group, and searched its primitive cell for a lower electronic or magnetic state. Its Fermi surface is in r²SCAN, PBEsol, LAK (the meta-GGA of Lebeda, Aschebrock and Kümmel), HSE06 and r²SCAN with spin–orbit coupling, all from that structure and any moments, with no further search. Spin–orbit coupling is left out unless it's named. The interpolated bands were cut into sheets at a row of energies, for a thermal mean at 295 K, and Chambers's formula was summed over the electrons' semiclassical orbits on them, without magnetic breakdown. Except in any section on phonons, the scattering isn't calculated. Every state is assumed to have either the same mean free path λ or the same relaxation time, whose size then cancels from the weak-field Hall coefficient. In r²SCAN, PBEsol, LAK, HSE06 and r²SCAN with spin–orbit coupling the sheets are the program's coarser ones, since the run with the usual ones failed. The Hall tensors for assumed scattering in r²SCAN, PBEsol, LAK, HSE06 and r²SCAN with spin–orbit coupling, at 295 K, and any bands' parts of them, come instead from further runs, in which our own code summed the weak-field limit of Chambers's formula over the sheets' triangles, with no orbits. Those sheets were cut at the usual accuracy, though in r²SCAN, PBEsol, LAK, HSE06 and r²SCAN with spin–orbit coupling without the program's optional refinement.", "definitions": "The Hall tensor R is that of E = (R B) × J, and is negative for electrons. Its mean is a third of its trace. The Hall density is 1/|eR|, from that mean, and counts the carriers only for a single round pocket. ρλ is the resistivity times an equal path, and its mean is that of the mean conductivity. The Hall mobility is the size of the mean R over the mean resistivity, so in an anisotropic metal it mixes directions. It's left out where the anisotropy is extreme, or puts it above the mobility for every choice of axes. The ballistic conductance is per area of the named plane. x lies along a, y in the plane of a and b, and z at right angles to both.", "tests": "Our tests, as shares of a Hall tensor's largest component (or of 0.5e-10 m³/C, if that is more), for assumed scattering: in the main method, finer meshes and sheets moved about 4,000 metals' tensors at 0 K by a median 0.3%, about one in 100 by over 10%, and the worst by 56%. Our own sum over the triangles stands in for the orbits where the usual sheets failed, where ρλ differs over tenfold between directions, or where the tensors at 0 and 295 K lie very far apart. In PBEsol, VASP with BoltzTraP2 repeated 131 cells of up to 8 atoms within a median 2.5% for equal paths and 5% for equal times, though a tenth were over about 20% off, and the worst 73%. The finer settings moved the mean transverse magnetoresistance at 100 T nm by a median 0.3% of itself and up to 20%, where it's over 0.001%. HSE06's k-mesh is twice as coarse as the others', and neither it nor the phonons' meshes were tested.", "lab_check": "Our Hall coefficients missed their lab check, which was fixed beforehand for equal paths. In 15 nonmagnetic compounds at room temperature, two of them silicides and none an aluminide, the main method's differed from the measured ones by a median 59%, with one sign wrong, and 5 of 14 elements' signs were wrong too. For equal times the compounds' differed by 57%, with no sign wrong. With the phonons' own scattering they differed by 39%, with no sign wrong, in the 14 that gave a value. Most of the measurements are of films or were read off figures, and three doubtful ones were left out. Other studies of three of our worst misses, which we looked for only afterwards, differ from those used by up to tenfold and lie nearer to ours, so these figures may overstate our errors up to twofold.", "series": ["Crystals in Pnma with 4 Pt, 4 Si and 4 X in the primitive cell: Hall coefficients", "Crystals in Pnma with 4 Si, 4 Y and 4 X in the primitive cell: Hall coefficients", "Crystals in Pnma with 4 Pt, 4 Y and 4 X in the primitive cell: Hall coefficients"], "doubts": ["Some of these results are doubtful; see the notes after them."], "with_the_phonons'_scattering": "Its phonons weren't calculated, so its stability is unchecked too.", "Hall_coefficient_at_295_K_for_assumed_scattering_1e-10_m3_C": {"r²SCAN": {"equal_mean_free_paths": {"field along a": 4.77, "field along b": -2.04, "field along c": 3.07, "mean": 1.93}, "equal_relaxation_times": {"field along a": 6.86, "field along b": 0.646, "field along c": 4.13, "mean": 3.88}}, "PBEsol": {"equal_mean_free_paths": {"field along a": 4.66, "field along b": -1.69, "field along c": 2.76, "mean": 1.91}, "equal_relaxation_times": {"field along a": 6.69, "field along b": 0.675, "field along c": 3.94, "mean": 3.77}}, "LAK": {"equal_mean_free_paths": {"field along a": 4.76, "field along b": -1.94, "field along c": 3.11, "mean": 1.98}, "equal_relaxation_times": {"field along a": 6.78, "field along b": 0.636, "field along c": 4.13, "mean": 3.85}}, "HSE06": {"equal_mean_free_paths": {"field along a": 4.71, "field along b": -1.16, "field along c": 3.34, "mean": 2.3}, "equal_relaxation_times": {"field along a": 6.44, "field along b": 0.391, "field along c": 3.77, "mean": 3.54}}, "r²SCAN with spin–orbit coupling": {"equal_mean_free_paths": {"field along a": 5.26, "field along b": -2.35, "field along c": 3.23, "mean": 2.04}, "equal_relaxation_times": {"field along a": 6.62, "field along b": -0.793, "field along c": 4.13, "mean": 3.32}}}, "its_mean_for_equal_paths": {"sign": "All 5 methods with a value have it positive, though they share that assumption.", "range_across_methods_1e-10_m3_C": 0.39, "as_percent_of_their_mean_size": 19.0}, "from_that_mean": {"r²SCAN": {"sign": "as of holes", "Hall_density_1e22_per_cm3": 3.23, "Hall_density_per_atom": 0.601, "Hall_mobility_for_each_nm_of_path_cm2_V_s": 1.16}, "PBEsol": {"sign": "as of holes", "Hall_density_1e22_per_cm3": 3.27, "Hall_density_per_atom": 0.608, "Hall_mobility_for_each_nm_of_path_cm2_V_s": 1.17}, "LAK": {"sign": "as of holes", "Hall_density_1e22_per_cm3": 3.16, "Hall_density_per_atom": 0.588, "Hall_mobility_for_each_nm_of_path_cm2_V_s": 1.19}, "HSE06": {"sign": "as of holes", "Hall_density_1e22_per_cm3": 2.72, "Hall_density_per_atom": 0.506, "Hall_mobility_for_each_nm_of_path_cm2_V_s": 1.37}, "r²SCAN with spin–orbit coupling": {"sign": "as of holes", "Hall_density_1e22_per_cm3": 3.05, "Hall_density_per_atom": 0.568, "Hall_mobility_for_each_nm_of_path_cm2_V_s": 1.15}}, "by_band_in_r²SCAN_for_equal_paths": {"about": "The bands near the Fermi level, upwards in energy, but for those with next to no part. Two that a screw axis sticks together on a face of the zone count as one.", "bands": [{"percent_of_the_conductivity": 11.5, "part_of_the_mean_Hall_coefficient_1e-10_m3_C": 1.83}, {"percent_of_the_conductivity": 47.6, "part_of_the_mean_Hall_coefficient_1e-10_m3_C": 0.342}, {"percent_of_the_conductivity": 41.0, "part_of_the_mean_Hall_coefficient_1e-10_m3_C": -0.238}]}, "magnetoresistance": {"about": "The rise of the resistivity in a field, in % and to no finer than 0.001, for equal paths. It depends only on the field times the path. A mean is over fields and currents along x, y and z. These values have no lab check.", "transverse_mean": {"r²SCAN": {"100 T nm": 2.4, "1000 T nm": 53.0}, "PBEsol": {"100 T nm": 2.4, "1000 T nm": 55.0}, "LAK": {"100 T nm": 2.5, "1000 T nm": 54.0}, "HSE06": {"100 T nm": 2.5, "1000 T nm": 51.0}, "r²SCAN with spin–orbit coupling": {"100 T nm": 2.9, "1000 T nm": 79.0}}, "longitudinal_mean": {"r²SCAN": {"100 T nm": 1.5, "1000 T nm": 25.0}, "PBEsol": {"100 T nm": 1.5, "1000 T nm": 25.0}, "LAK": {"100 T nm": 1.5, "1000 T nm": 25.0}, "HSE06": {"100 T nm": 1.6, "1000 T nm": 26.0}, "r²SCAN with spin–orbit coupling": {"100 T nm": 1.2, "1000 T nm": 19.0}}, "in_r²SCAN_at_100_T_nm": {"field along x": {"current along x": 2.1, "current along y": 0.38, "current along z": 4.5}, "field along y": {"current along x": 2.4, "current along y": 0.2, "current along z": 2.4}, "field along z": {"current along x": 4.3, "current along y": 0.51, "current along z": 2.2}}}, "Fermi_surface": {"r²SCAN": {"rho_lambda_1e-16_ohm_m2": {"along a": 23.4, "along b": 10.8, "along c": 21.9, "mean": 16.6}, "mean_speed_1e5_m_s": 5.85, "ballistic_conductance_1e15_S_m2": {"(001)": 0.37, "(100)": 0.372, "(010)": 0.589, "(110)": 0.535, "(101)": 0.372, "(011)": 0.554, "(111)": 0.515}}, "PBEsol": {"rho_lambda_1e-16_ohm_m2": {"along a": 22.0, "along b": 10.8, "along c": 21.9, "mean": 16.4}, "mean_speed_1e5_m_s": 5.4, "ballistic_conductance_1e15_S_m2": {"(001)": 0.374, "(100)": 0.389, "(010)": 0.592, "(110)": 0.539, "(101)": 0.382, "(011)": 0.556, "(111)": 0.519}}, "LAK": {"rho_lambda_1e-16_ohm_m2": {"along a": 23.4, "along b": 10.8, "along c": 22.2, "mean": 16.7}, "mean_speed_1e5_m_s": 5.96, "ballistic_conductance_1e15_S_m2": {"(001)": 0.367, "(100)": 0.372, "(010)": 0.587, "(110)": 0.533, "(101)": 0.37, "(011)": 0.552, "(111)": 0.512}}, "HSE06": {"rho_lambda_1e-16_ohm_m2": {"along a": 22.7, "along b": 11.0, "along c": 22.9, "mean": 16.8}, "mean_speed_1e5_m_s": 6.82, "ballistic_conductance_1e15_S_m2": {"(001)": 0.358, "(100)": 0.378, "(010)": 0.579, "(110)": 0.529, "(101)": 0.368, "(011)": 0.544, "(111)": 0.506}}, "r²SCAN with spin–orbit coupling": {"rho_lambda_1e-16_ohm_m2": {"along a": 28.4, "along b": 10.7, "along c": 25.6, "mean": 17.8}, "mean_speed_1e5_m_s": 5.32, "ballistic_conductance_1e15_S_m2": {"(001)": 0.325, "(100)": 0.317, "(010)": 0.58, "(110)": 0.517, "(101)": 0.326, "(011)": 0.538, "(111)": 0.493}}}, "at_0_K": {"Hall_coefficient_1e-10_m3_C": {"r²SCAN": {"equal_mean_free_paths": {"field along a": 4.96, "field along b": -2.38, "field along c": 3.11, "mean": 1.9}, "equal_relaxation_times": {"field along a": 7.11, "field along b": 0.742, "field along c": 4.51, "mean": 4.12}}}, "largest_change_of_a_component_with_finer_meshes_and_sheets_in_r²SCAN": {"equal_mean_free_paths": {"1e-10_m3_C": 0.009, "percent_of_the_largest_component": 0.2}, "equal_relaxation_times": {"1e-10_m3_C": 0.003, "percent_of_the_largest_component": 0.0}}}, "copper_calculated_likewise": {"Hall_coefficient_at_295_K_1e-10_m3_C": {"with_the_phonons'_scattering": {"r²SCAN": -0.399, "PBEsol": -0.389, "RPBE": -0.477}, "equal_mean_free_paths": {"r²SCAN": -0.357, "PBEsol": -0.358, "LAK": -0.35, "HSE06": -0.375}, "equal_relaxation_times": {"r²SCAN": -0.452, "PBEsol": -0.453, "LAK": -0.444, "HSE06": -0.472}}, "transverse_magnetoresistance_at_100_T_nm_percent": {"r²SCAN": 0.027, "PBEsol": 0.027, "LAK": 0.027, "HSE06": 0.028}}, "structure_in_r²SCAN": {"conventional_cell": {"lengths_A": [7.0171, 4.2753, 7.4478], "angles_deg": [90.0, 90.0, 90.0]}, "primitive_vectors_A": [[7.0171, 0.0, 0.0], [0.0, 4.2753, 0.0], [0.0, 0.0, 7.4478]], "fractional_sites": [["Y", 0.0032, 0.25, 0.2016], ["Y", 0.4968, 0.75, 0.7016], ["Y", 0.9968, 0.75, 0.7984], ["Y", 0.5032, 0.25, 0.2984], ["Pt", 0.3007, 0.25, 0.9155], ["Pt", 0.1993, 0.75, 0.4155], ["Pt", 0.6993, 0.75, 0.0845], ["Pt", 0.8007, 0.25, 0.5845], ["Si", 0.1869, 0.25, 0.588], ["Si", 0.3131, 0.75, 0.088], ["Si", 0.8131, 0.75, 0.412], ["Si", 0.6869, 0.25, 0.912]]}, "notes_on_the_results": {"doubts": ["In HSE06 the program warned of a possible lower state, with a gap or unpaired spins, though true metals can get that warning too. None was searched for.", "For a field along at least one axis, the Hall coefficient's sign depends on the scattering.", "In r²SCAN its ρλ differs 2.2-fold between directions, so a polycrystal's Hall coefficient can lie far from this mean."]}, "run_times": ["r²SCAN relaxation of the crystal, with a search for lower electronic states, in our DFT code (12 atoms): 243 s on 32 vCPUs (AMD EPYC).", "r²SCAN Fermi sheets at 295 K, with their orbits in a magnetic field, in our DFT code, in which at least one calculation stopped for want of memory: 172 s on 16 vCPUs (Intel Xeon).", "r²SCAN Fermi sheets at 295 K, with their orbits in a magnetic field, in our DFT code (12 atoms): 96 s on 16 vCPUs (Intel Xeon).", "r²SCAN Fermi sheets at 0 K, with their orbits in a magnetic field, in our DFT code, 2 runs (12 atoms): 71 to 137 s each on 16 vCPUs (AMD EPYC 9755, Intel Xeon).", "PBEsol Fermi sheets at 295 K, with their orbits in a magnetic field, in our DFT code, in which at least one calculation stopped for want of memory: 103 s on 16 vCPUs (AMD EPYC 9755).", "PBEsol Fermi sheets at 295 K, with their orbits in a magnetic field, in our DFT code (12 atoms): 72 s on 16 vCPUs (AMD EPYC 9755).", "LAK Fermi sheets at 295 K, with their orbits in a magnetic field, in our DFT code, in which at least one calculation stopped for want of memory: 361 s on 16 vCPUs (Intel Xeon).", "LAK Fermi sheets at 295 K, with their orbits in a magnetic field, in our DFT code (12 atoms): 74 s on 16 vCPUs (AMD EPYC 9755).", "HSE06 Fermi sheets at 295 K, with their orbits in a magnetic field, in our DFT code, in which at least one calculation stopped for want of memory: 228 s on 16 vCPUs (Intel Xeon).", "HSE06 Fermi sheets at 295 K, with their orbits in a magnetic field, in our DFT code (12 atoms): 123 s on 16 vCPUs (AMD EPYC 9755).", "r²SCAN with spin–orbit coupling Fermi sheets at 295 K, with their orbits in a magnetic field, in our DFT code, in which at least one calculation stopped for want of memory: 400 s on 16 vCPUs (Intel Xeon).", "r²SCAN with spin–orbit coupling Fermi sheets at 295 K, with their orbits in a magnetic field, in our DFT code (12 atoms): 163 s on 16 vCPUs (Intel Xeon).", "r²SCAN Fermi sheets at 295 K, for the sum over their triangles, in our DFT code (12 atoms): 48 s on 16 vCPUs (Intel Xeon).", "PBEsol Fermi sheets at 295 K, for the sum over their triangles, in our DFT code (12 atoms): 71 s on 16 vCPUs (Intel Xeon).", "LAK Fermi sheets at 295 K, for the sum over their triangles, in our DFT code (12 atoms): 32 s on 16 vCPUs (AMD EPYC).", "HSE06 Fermi sheets at 295 K, for the sum over their triangles, in our DFT code (12 atoms): 82 s on 16 vCPUs (AMD EPYC).", "r²SCAN with spin–orbit coupling Fermi sheets at 295 K, for the sum over their triangles, in our DFT code (12 atoms): 186 s on 16 vCPUs (Intel Xeon)."]}